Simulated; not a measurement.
{"formula": "PbCrTeO6", "space_group": "C2", "property": "effective masses", "method": {"name": "r²SCAN without spin–orbit coupling or phonons, as the bare bands' conductivity masses, averaged over each edge's carriers at 300 K", "program": "The DFT code and BoltzTraP2 26.3.1"}, "notes": ["A carrier's mass is the harmonic mean over directions.", "The distance to the next band is the least at one k-point, among the states within 0.1 eV of the edge.", "The masses are averaged over magnetic domains.", "Spin–orbit coupling on its heavy atoms can change the masses markedly.", "The moments are held in their order, which a real crystal may have lost at 300 K. Another order, even of nearly the same energy, can halve or double a heavy mass.", "The remaining notes are on the crystal's structure and ground state.", "r²SCAN can choose the wrong magnetic order, or give one to a crystal that really has none."], "caution": "Some of these results are doubtful; see the notes after them.", "values": {"electron_mass_mₑ": 7.9, "electron_masses_by_direction_mₑ": {"at 12° from the normal to the ab plane": 4.0, "along b": 15, "at 12° from a": 15}, "electron_density_of_states_mass_mₑ": 9.2, "effective_density_of_conduction_states_at_300_K_per_cm3": 7e+20, "distance_to_the_next_conduction_band_of_its_spin_eV": 1.37, "hole_mass_mₑ": 4.0, "hole_masses_by_direction_mₑ": {"at 21° from [101]": 2.0, "along b": 6.8, "at 22° from a": 9.4}, "hole_density_of_states_mass_mₑ": 5.2, "effective_density_of_valence_states_at_300_K_per_cm3": 3e+20, "distance_to_the_next_valence_band_of_its_spin_eV": 0.26}, "structure": {"cell": {"a": 5.195, "b": 8.806, "c": 5.386, "beta": 91.21}, "sites": [["Pb", "2a", 0, 0, 0], ["Cr", "2b", 0, 0.6675, 0.5], ["Te", "2b", 0, 0.3258, 0.5], ["O", "4c", 0.1176, 0.4936, 0.6988], ["O", "4c", 0.1919, 0.1837, 0.7019], ["O", "4c", 0.1927, 0.7955, 0.7009]], "relaxed_in": "r²SCAN", "starting_structure": "a calculated one from the Alexandria database"}, "ground_state": {"method": "r²SCAN", "program": "dft", "energy_above_hull_meV_per_atom": 18, "magnetic_order": "antiferromagnetic"}, "notes_on_the_results": {"notes": ["The gap of these bands, 0.71 eV, is well under HSE06's, 1.82, but HSE06 can overstate the gaps of such compounds, so either may be the nearer.", "The magnetic cell is twice as large as the crystal's primitive cell. That folds the bands, so the next band can be the same one, brought from another wavevector.", "The remaining notes are on the crystal's structure and ground state.", "Without a U, the gap in r²SCAN of a compound with moments on an open d shell can be several times too narrow."], "on_the_method": {"known_error": "We have no test on magnets or on bands as narrow as its electrons' and holes', whose masses depend strongly on the functional, and whose real carriers often hop as small polarons."}}, "run_times": {"this_property": ["r²SCAN single point with band energies, 6 runs (18 atoms, 192 k-points, spin-polarised): from 50 s (bands at 262 k-points) to 3.1 min (bands at 320 k-points) on 16 vCPUs, summing to 8.4 min.", "BoltzTraP2, band interpolation and Boltzmann transport (18 atoms, 8 bands, 629 irreducible k-points): 9 s on 4 vCPUs (AMD EPYC).", "Together these used 2.2 vCPU-hours."]}}